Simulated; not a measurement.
{"formula": "ZnCl2·3H2O", "space_group": "P-1", "property": "refractive index and optical absorption", "method": {"name": "r²SCAN+rVV10 by independent particles, moved to HSE06's gap, without excitons, local fields, phonons or spin–orbit coupling", "program": "dft", "known_error": "In our tests on three crystals of molecules or rare-gas atoms the refractive index was 6 to 9% too high, partly because their relaxed cells are denser than the measured ones."}, "notes": ["The onsets rest on HSE06's gap, which is too narrow in such crystals, and leave out excitons, which lower a real edge and so take back much of that error, or reverse it. In our two tests, that gap lay 0.3 and 0.4 eV above the measured edge of absorption.", "The remaining notes are on the crystal's structure and ground state.", "In a crystal of molecules, the gap in r²SCAN+rVV10 was typically 35 to 45% narrower than by G₀W₀ in our tests."], "values": {"refractive_index_at_long_wavelengths": 1.59, "electronic_permittivity": 2.54, "refractive_index_at_589_nm": 1.61, "refractive_index_at_589_nm_by_polarisation": {"at 30° from a": 1.59, "at 31° from b": 1.61, "at 35° from c": 1.63}, "birefringence_at_long_wavelengths": 0.042, "birefringence_at_589_nm": 0.044, "abbe_number": 52, "onset_of_direct_absorption_at_1_per_μm_eV": 6.07, "onset_above_band_gap_eV": 0.13, "onset_of_direct_absorption_at_10_per_μm_eV": 6.93, "direct_absorption_at_589_nm_per_μm": 0, "efficiency_of_an_ideal_solar_cell_0.5_μm_thick_by_direct_absorption_percent": 0.0}, "structure": {"cell": {"a": 6.298, "b": 6.513, "c": 14.021, "alpha": 91.69, "beta": 99.3, "gamma": 95.4}, "sites": [["Zn", "1a", 0, 0, 0], ["Zn", "1b", 0, 0, 0.5], ["Zn", "2i", 0.3789, 0.6018, 0.2589], ["O", "2i", 0.075, 0.7097, 0.4571], ["O", "2i", 0.0928, 0.0823, 0.8665], ["O", "2i", 0.0824, 0.7075, 0.9747], ["O", "2i", 0.1076, 0.9517, 0.6465], ["O", "2i", 0.3091, 0.1169, 0.4935], ["O", "2i", 0.3148, 0.0959, 0.0667], ["H", "2i", 0.0123, 0.9065, 0.1913], ["H", "2i", 0.0371, 0.6423, 0.393], ["H", "2i", 0.0781, 0.6619, 0.9077], ["H", "2i", 0.0519, 0.8269, 0.6746], ["H", "2i", 0.178, 0.6318, 0.496], ["H", "2i", 0.2049, 0.1961, 0.8671], ["H", "2i", 0.2114, 0.6601, 0.0119], ["H", "2i", 0.2642, 0.9618, 0.6656], ["H", "2i", 0.3613, 0.2434, 0.0728], ["H", "2i", 0.361, 0.0448, 0.1306], ["H", "2i", 0.3657, 0.0898, 0.4344], ["H", "2i", 0.3556, 0.26, 0.5153], ["Cl", "2i", 0.0319, 0.462, 0.2487], ["Cl", "2i", 0.379, 0.9517, 0.2816], ["Cl", "2i", 0.4206, 0.5337, 0.6168], ["Cl", "2i", 0.4958, 0.5667, 0.1158]], "relaxed_in": "r²SCAN+rVV10", "starting_structure": "a measured one from the Crystallography Open Database"}, "ground_state": {"method": "r²SCAN+rVV10", "program": "dft", "energy_above_hull_meV_per_atom": 0, "magnetic_order": "none"}, "notes_on_the_results": {"notes": ["Every transition is moved up by 0.98 eV, which makes the least direct gap 5.94 eV, as in HSE06. That is also its band gap.", "The transition across r²SCAN+rVV10's least direct gap, at Γ, is allowed: its Kane energy 2|p|²/m is 1.41 eV, as a mean over polarisations.", "Some polarisation reaches 1 per μm at 5.96 eV, and at 6.35 eV all of them do, a spread of 0.39 eV. The first polarisation lies at 39° from c and the last at 41° from b, 88° apart.", "Up to 13 eV, the mean ε₂, smoothed by 0.1 eV, has peaks of 1.2 at 7.9 eV, 3.5 at 9.9 eV and 3.2 at 12.4 eV."]}, "run_times": {"this_property": ["HSE06 single point with band energies (48 atoms, 12 k-points, bands at 7 k-points): 42 s on 16 vCPUs (AMD EPYC).", "r²SCAN+rVV10 single point with independent-particle optics (48 atoms, 36 k-points, 228 bands, k·p interpolation between the k-points): 43 s on 16 vCPUs (AMD EPYC).", "r²SCAN+rVV10 single point with independent-particle optics (48 atoms, 36 k-points, 1 k-point for the optics, 84 empty bands): 30 s on 16 vCPUs (AMD EPYC).", "Together these used 31 vCPU-minutes."]}}